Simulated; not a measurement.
{"formula": "ErBiW2O9", "space_group": "Pnma", "property": "relaxed structure and ground state", "method": {"name": "r²SCAN", "program": "our DFT code", "spin_orbit_shift_from": {"band gap": "r²SCAN+SOC in VASP"}, "in_general": "The crystal is relaxed with density functional theory in our DFT code, a plane-wave PAW code, using r²SCAN, a meta-GGA functional, with spin. DFT starts from a learned potential's guess (PET-MAD or PET-OMat) where that lies near the starting structure, and from the starting structure too where the guess goes far. A few collinear magnetic orders are tried wherever a moment survives, and the relaxation keeps the starting symmetry unless such an order lowers it. All this is at 0 K, for perfectly ordered crystals, without zero-point energy, spin–orbit coupling, a Hubbard U or long-range dispersion forces.", "caveats": ["Holding 4f in the core leaves false steps in formation energy. Beyond La's own error against measurement, our sesquioxides in plain r²SCAN are bound too weakly by 0.4 eV for each Pr, 0.25 for Nd and 0.1 for Sm, and too strongly by up to 0.1 for Tb to Er and 0.2 for Tm.", "The steps are smaller in alloys. The energy above competing phases mostly cancels these steps. A frozen 4f shell overstates the lanthanides' contraction. In our r²SCAN tests against measured cells, insulators' volumes were typically 2% too large with Pr or Nd and 1 to 2% too small with Dy to Tm, against 0.5% too large with Y, La or Lu.", "Our PAW files hold the 4f electrons of Er in the core, as those of a trivalent ion, so its 4f moments and levels are left out unless a method treats that shell by name."]}, "notes": ["Er is calculated as trivalent, with its 4f electrons held in the core, so their moment and levels are left out. Its PAW file is pslibrary's, regenerated by Quantum ESPRESSO 7.5's atomic code with an added f projector that was set by agreement with VASP.", "Holding 4f in the core leaves false steps in formation energy. Beyond La's own error against measurement, our sesquioxides in plain r²SCAN are bound too weakly by 0.4 eV for each Pr, 0.25 for Nd and 0.1 for Sm, and too strongly by up to 0.1 for Tb to Er and 0.2 for Tm. Gd's and Lu's, with 4f in the valence, are 0.15 and 0.2 too weak on that scale. The steps are smaller in alloys. The energy above competing phases mostly cancels these steps. A frozen 4f shell overstates the lanthanides' contraction. In our r²SCAN tests against measured cells, insulators' volumes were typically 2% too large with Pr or Nd and 1 to 2% too small with Dy to Tm, against 0.5% too large with Y, La or Lu."], "values": {"volume_Å3_per_atom": 13.57, "density_g_per_cm3": 8.36, "band_gap_eV": 3.27, "least_direct_gap_eV": 3.5, "band_gap_with_spin_orbit_eV": 3.21, "magnetic_order_without_4f_moments": "none"}, "structure": {"cell": {"a": 31.866, "b": 5.627, "c": 3.935}, "sites": [["Er", "4c", 0.1678, 0.25, 0.2371], ["Bi", "4c", 0.0277, 0.25, 0.7872], ["W", "4c", 0.2937, 0.25, 0.2957], ["W", "4c", 0.4199, 0.25, 0.7906], ["O", "4c", 0.2387, 0.25, 0.229], ["O", "4c", 0.2975, 0.25, 0.7482], ["O", "4c", 0.426, 0.25, 0.2453], ["O", "8d", 0.0292, 0.5213, 0.2383], ["O", "8d", 0.1141, 0.5012, 0.2366], ["O", "8d", 0.1788, 0.0283, 0.7326]], "relaxed_in": "r²SCAN", "starting_structure": "a calculated one from the Materials Project", "before_relaxation": {"space_group": "Pnma", "cell": {"a": 32.713, "b": 5.749, "c": 3.916}, "sites": [["Er", "4c", 0.1672, 0.25, 0.2399], ["Bi", "4c", 0.0267, 0.25, 0.7732], ["W", "4c", 0.2934, 0.25, 0.2684], ["W", "4c", 0.42, 0.25, 0.7629], ["O", "4c", 0.2382, 0.25, 0.2359], ["O", "4c", 0.2977, 0.25, 0.7479], ["O", "4c", 0.4267, 0.25, 0.2486], ["O", "8d", 0.0294, 0.5198, 0.2442], ["O", "8d", 0.1143, 0.5002, 0.2429], ["O", "8d", 0.1787, 0.0309, 0.7379]]}}, "notes_on_the_results": {"notes": ["Relaxed ErBiW₂O₉: space group Pnma, 52 atoms in the primitive cell, 13.57 Å³ per atom, 8.36 g/cm³", "Neighbours: Er has 7 O at 2.22 to 2.37 Å [2 more O at 3.02 Å]. Bi has 6 O (2 at 2.23, 2 at 2.34 and 2 at 2.65 Å). W1 has 5 O (4 at 1.77 to 1.81 and 1 at 2.16 Å) [WO₅ trigonal bipyramid]. W2 has 6 O (3 at 1.78 to 1.80 and 3 at 2.08 to 2.15 Å) [WO₆ octahedron, uneven bonds, angles 76 to 103°]. O1 and O5 have 1 W at 1.77 to 1.78 Å and 1 Er at 2.22 to 2.26 Å. O2 and O3 have 2 W (1 at 1.79 to 1.80 and 1 at 2.15 to 2.16 Å) (169 to 173° apart). O4 has 1 W at 2.08 Å and 3 Bi (1 at 2.23, 1 at 2.34 and 1 at 2.65 Å). O6 has 1 W at 1.81 Å and 2 Er at 2.34 and 2.37 Å. The shortest Bi–W distance is 3.45 Å, Er–W 3.53 Å, Bi–Bi 3.72 Å, Er–Er 3.94 Å and W–W 3.94 Å.", "Formation energy: −2.523 eV per atom, from hcp Er (space group P6_3/mmc; taken without spin, though weak 5d moments would lower it by about 20 meV per atom), rhombohedral Bi (space group R-3m), bcc W (space group Im-3m) and O₂ molecules.", "Magnetism: no moments survive from a start with parallel spins. Er's 4f moment is left out, since its 4f electrons are held in the core.", "Band gap (r²SCAN): 3.27 eV, indirect, from a point near k = (0, 0.4, 0.5) to Γ. The least direct gap is 3.50 eV, at a point near k = (0, 0.23, 0). Here k is in the reciprocal axes of the conventional cell.", "Band gap in VASP's r²SCAN, with spin–orbit coupling: 3.21 eV, against 3.26 eV without it. The same change would take the gap in our DFT code's r²SCAN to 3.21 eV, and its least direct gap to 3.41.", "In VASP's r²SCAN the coupling raises the formation energy by 0.050 eV per atom, which would take the value in our DFT code's r²SCAN to −2.473."]}, "run_times": {"this_calculation": ["The learned potential PET-OMat, first guess at the structure, which DFT may not use (52 atoms): 13 s on 4 vCPUs (AMD EPYC).", "Our DFT code, r²SCAN single point, 2 runs (52 atoms): 27 s (20 k-points, spin-polarised) and 68 s (60 k-points) on 16 vCPUs.", "Our DFT code, r²SCAN relaxation (52 atoms, 20 k-points, 10 steps): 31 s on 16 vCPUs (AMD EPYC).", "Our DFT code, r²SCAN single point with band energies, 2 runs (52 atoms, 20 k-points): 21 s (bands at 28 k-points) and 44 s (bands at 51 k-points) on 16 vCPUs (AMD EPYC)."]}}